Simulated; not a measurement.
{"formula": "Sr3B2S6", "space_group": "C2/c", "property": "effective masses", "method": {"name": "r²SCAN without spin–orbit coupling or phonons, as the bare bands' conductivity masses, averaged over each edge's carriers at 300 K", "program": "The DFT code and BoltzTraP2 26.3.1", "known_error": "In our tests against HSE06 with spin–orbit coupling, r²SCAN's mean masses were 8% off for the electrons of 12 semiconductors and 13% off for the holes of nine, which were mostly too light."}, "notes": ["A carrier's mass is the harmonic mean over directions.", "The distance to the next band is the least at one k-point, among the states within 0.1 eV of the edge.", "Values are capped at 50 mₑ. A heavier mass is only rough, and the interpolation's noise can make it far too light.", "Coordinates of k are in the reciprocal axes of the conventional cell.", "The remaining notes are on the crystal's structure and ground state.", "The gap in r²SCAN is typically 20 to 30% too narrow, by our tests."], "structure": {"cell": {"a": 10.241, "b": 6.646, "c": 15.514, "beta": 102.26}, "sites": [["Sr", "4e", 0, 0.0197, 0.25], ["Sr", "8f", 0.1631, 0.4863, 0.5868], ["B", "8f", 0.1383, 0.3966, 0.8648], ["S", "8f", 0.0743, 0.2027, 0.9295], ["S", "8f", 0.1108, 0.3417, 0.3923], ["S", "8f", 0.2216, 0.3068, 0.78]], "relaxed_in": "r²SCAN", "starting_structure": "a measured one from the Crystallography Open Database"}, "values": {"electron_mass_mₑ": 1.8, "electron_masses_by_direction_mₑ": {"at 2° from the normal to the bc plane": 1.2, "along b": 1.5, "at 2° from c": 6.2}, "electron_density_of_states_mass_mₑ": 3.1, "effective_density_of_conduction_states_at_300_K_per_cm3": 1.4e+20, "conduction_bottom_at": "near k = (0.61, 0, 0.25)", "distance_to_the_next_conduction_band_eV": 0.0, "hole_mass_mₑ": 1.4, "hole_masses_by_direction_mₑ": {"at 29° from c": 0.76, "along b": 1.2, "at 29° from the normal to the bc plane": "over 50"}, "hole_density_of_states_mass_mₑ": 3.9, "effective_density_of_valence_states_at_300_K_per_cm3": 2e+20, "valence_top_at": "near k = (0.4, 0, −0.63)", "distance_to_the_next_valence_band_eV": 0.04}, "ground_state": {"method": "r²SCAN", "program": "dft", "energy_above_hull_meV_per_atom": 0, "magnetic_order": "none"}, "notes_on_the_results": {"notes": ["Holes, whose edge lies at a point near k = (0.4, 0, −0.63): 0.76 mₑ at 29° from c, 1.23 along b and 52 at 29° from the normal to the bc plane, with a harmonic mean of 1.40. Their density-of-states mass, with all bands and valleys, is 3.94 mₑ. At the edge's own wavevector, the next band lies 0.31 eV lower. Among the states within 0.1 eV of the edge, that vertical distance falls to about 0.04 eV."]}, "run_times": {"this_property": ["r²SCAN single point with band energies, 6 runs (22 atoms, 24 k-points): from 6 s (bands at 32 k-points) to 77 s (bands at 320 k-points) on 16 vCPUs, summing to 4.5 min.", "r²SCAN single point with band energies (22 atoms, 24 k-points, bands at 2 k-points): 9 s on 4 vCPUs (AMD EPYC).", "BoltzTraP2, band interpolation and Boltzmann transport (22 atoms, 5 bands, 746 irreducible k-points): 15 s on 4 vCPUs (AMD EPYC).", "Together these used 73 vCPU-minutes."]}}